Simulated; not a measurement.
{"formula": "CaBi2O(PO4)2", "space_group": "Pnma", "property": "band gap", "method": {"name": "HSE06, without phonons or spin–orbit coupling, but for the values that name the coupling", "program": "dft", "known_error": "In our tests on 56 compounds of Tl, Pb or Bi, HSE06 without spin–orbit coupling missed the measured gap by 0.5 eV on average, and was usually too wide."}, "notes": ["The change that spin–orbit coupling makes to the gap is from HSE06 made self-consistent with it.", "HSE06's band edges weren't searched for again with the coupling, so its gap with that may really be narrower.", "In our tests on 16 gaps under 4 eV, HSE06 with the coupling was 0.2 eV narrower than measured on average, and it can be 1 eV narrower in an ionic crystal.", "Coordinates of k are in the reciprocal axes of the conventional cell."], "caution": "The crystal's structure or ground state is in some doubt; see the notes after the results.", "values": {"band_gap_eV": 3.87, "gap_type": "indirect", "valence_top_at": "Γ", "conduction_bottom_at": "zone-boundary point k = (0.5, 0, 0.5)", "least_direct_gap_eV": 3.91, "least_direct_gap_at": "zone-boundary point k = (0.5, 0, 0.5)", "band_gap_with_spin_orbit_eV": 3.36, "least_direct_gap_with_spin_orbit_eV": 3.39}, "structure": {"cell": {"a": 15.967, "b": 7.074, "c": 7.006}, "sites": [["Ca", "4c", 0.2208, 0.25, 0.0738], ["Bi", "4a", 0, 0, 0], ["Bi", "4c", 0.1156, 0.25, 0.592], ["P", "4c", 0.3056, 0.25, 0.5775], ["P", "4c", 0.4167, 0.25, 0.0896], ["O", "4c", 0.0811, 0.25, 0.8887], ["O", "4c", 0.243, 0.25, 0.7483], ["O", "4c", 0.2497, 0.25, 0.3992], ["O", "4c", 0.4678, 0.25, 0.9061], ["O", "4c", 0.4807, 0.25, 0.2628], ["O", "8d", 0.1414, 0.5677, 0.0877], ["O", "8d", 0.141, 0.577, 0.6046]], "relaxed_in": "r²SCAN", "starting_structure": "a calculated one from the Materials Project"}, "ground_state": {"method": "r²SCAN", "program": "dft", "energy_above_hull_meV_per_atom": 70, "band_gap_eV": 3.07, "band_gap_with_spin_orbit_eV": 2.58, "magnetic_order": "none"}, "notes_on_the_results": {"notes": ["The remaining notes are on the crystal's structure and ground state.", "The ground state's band edges weren't searched for again with spin–orbit coupling, so its gap with that may be too wide."]}, "run_times": {"this_property": ["HSE06 single point with band energies, 2 runs (56 atoms, 8 k-points): 57 s (bands at 1 k-point) and 58 s (bands at 4 k-points) on 32 vCPUs (Intel Xeon).", "HSE06+SOC single point with band energies (56 atoms, 8 k-points, bands at 1 k-point): 6.1 min on 32 vCPUs (Intel Xeon).", "Together these used 4.3 vCPU-hours."]}}